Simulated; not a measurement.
{"series": "Capture at the levels of Co_Ge in germanium", "what_changes": "the charge", "about": "These values are gathered from the members' own records, and the series may have further members that aren't given here. A pair of members is compared in the methods that have both. The methods disagree on it if two put it in opposite orders, each by more than any stated margin, and it's otherwise too close to tell if one is within that margin. Signs are counted likewise. A percentage is null where the mean size is within the margin. Agreement between methods doesn't show that they're right.", "quantities": [{"quantity": "the level above the valence band, in eV", "methods_and_checks": ["DFT, in supercells of 120 to 224 sites, with the screened hybrid HSE06, r²SCAN with 1/ε∞ of exact exchange (DD-r²SCAN), the middle-range hybrid HISS and plain r²SCAN. Each has its own band edges and its own curves, along the line between the two charges' minima. A small v is a vacancy. HSE06's levels passed their lab check, missing 55 measured ones, mostly in Si, Ge and GaN, by 0.13 eV on average (10% of the gap), while HISS's and r²SCAN's failed it. HSE06's differences within a host missed by 0.14 eV, nearly their own mean size, its only three in oxides were about 0.4 eV too shallow, and no gate oxide or silicon nitride was checked."], "members": [{"member": "(+1/0)", "note": "Its own record has further notes. It's outside the gap in HSE06, DD-r²SCAN, HISS and r²SCAN.", "HSE06": -0.24, "DD-r²SCAN": -0.23, "HISS": -0.14, "r²SCAN": -0.27}, {"member": "(0/-1)", "note": "Its own record has further notes.", "HSE06": 0.15, "DD-r²SCAN": 0.18, "HISS": 0.17}, {"member": "(-1/-2)", "note": "Its own record has further notes.", "HSE06": 0.3, "HISS": 0.35, "r²SCAN": 0.31}]}, {"quantity": "the mean of the two charges' relaxation energies, in eV", "methods_and_checks": ["DFT, in supercells of 120 to 224 sites, with the screened hybrid HSE06, r²SCAN with 1/ε∞ of exact exchange (DD-r²SCAN), the middle-range hybrid HISS and plain r²SCAN. Each has its own band edges and its own curves, along the line between the two charges' minima. A small v is a vacancy. These missed their lab check: 20 in HSE06, mostly in GaN, were too large by 0.17 eV on average (53% of their mean), as an offset and not a factor, though changes within a host were good to 28%."], "members": [{"member": "(+1/0)", "note": "Its own record has further notes."}, {"member": "(0/-1)", "note": "Its own record has further notes."}, {"member": "(-1/-2)", "note": "Its own record has further notes."}]}, {"quantity": "the classical barrier to capturing an electron, in eV, where the level is in the gap and the curves give one under 2.5", "methods_and_checks": ["DFT, in supercells of 120 to 224 sites, with the screened hybrid HSE06, r²SCAN with 1/ε∞ of exact exchange (DD-r²SCAN), the middle-range hybrid HISS and plain r²SCAN. Each has its own band edges and its own curves, along the line between the two charges' minima. A small v is a vacancy. These missed their lab check: half of 16 in HSE06 were 0.12 to 2.3 eV where the measured activation energy is under 0.09, so a high one doesn't show that the real capture is slow."], "members": [{"member": "(+1/0)", "note": "Its own record has further notes."}, {"member": "(0/-1)", "note": "Its own record has further notes. HSE06's, DD-r²SCAN's and r²SCAN's rest on an extended curve."}, {"member": "(-1/-2)", "note": "Its own record has further notes.", "r²SCAN": 0.08}]}, {"quantity": "the classical barrier to capturing a hole, in eV, where the level is in the gap and the curves give one under 2.5", "methods_and_checks": ["DFT, in supercells of 120 to 224 sites, with the screened hybrid HSE06, r²SCAN with 1/ε∞ of exact exchange (DD-r²SCAN), the middle-range hybrid HISS and plain r²SCAN. Each has its own band edges and its own curves, along the line between the two charges' minima. A small v is a vacancy. These missed their lab check: half of 16 in HSE06 were 0.12 to 2.3 eV where the measured activation energy is under 0.09, so a high one doesn't show that the real capture is slow."], "members": [{"member": "(+1/0)", "note": "Its own record has further notes."}, {"member": "(0/-1)", "note": "Its own record has further notes. HSE06's, DD-r²SCAN's and HISS's rest on an extended curve."}, {"member": "(-1/-2)", "note": "Its own record has further notes. HSE06's, DD-r²SCAN's, HISS's and r²SCAN's rest on an extended curve."}]}]}